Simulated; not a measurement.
{"formula": "SrAg2O3", "space_group": "Pmmn", "property": "Bader charges", "method": {"name": "r²SCAN, with Bader's analysis of the density", "program": "our DFT code", "known_error": "In our tests on over 100 crystals, our DFT code's and VASP's mean charges of an element differed by 0.01 e in the median, and by about 0.3 e at most, in perchlorates, where our DFT code's match a calculation with all the electrons."}, "notes": ["Sites are numbered by element in the order of the structure's list, and are given only where an element's atoms differ by 0.05 e or more.", "A Bader charge is not an oxidation state: in a salt it's usually smaller, and in an alloy it also counts how the atoms share the space.", "Our own script averages the atoms' charges, and gives any maximum of the density on a bond between two like atoms of a non-metal or metalloid to those atoms.", "Electrons between the atoms, as in an electride, count as an atom's unless the density has a maximum there."], "caution": "The crystal's structure or ground state is in some doubt; see the notes after the results.", "values": {"mean_charges_e": {"Ag": 0.84, "Sr": 1.61, "O": -1.1}, "charges_of_unlike_sites_e": {"O1": -1.13, "O2": -1.08}, "mean_basin_volumes_Å3": {"Ag": 17.9, "Sr": 16.4, "O": 13.3}}, "structure": {"origin_choice": 2, "cell": {"a": 4.491, "b": 10.794, "c": 3.802}, "sites": [["Ag", "4e", 0.25, 0.584, 0.1433], ["Sr", "2a", 0.25, 0.25, 0.3601], ["O", "2b", 0.25, 0.75, 0.4099], ["O", "4e", 0.25, 0.0866, 0.8769]], "relaxed_in": "r²SCAN", "starting_structure": "a calculated one from the Alexandria database"}, "ground_state": {"method": "r²SCAN", "program": "our DFT code", "energy_above_hull_meV_per_atom": 73, "magnetic_order": "none"}, "notes_on_the_results": {"notes": ["The remaining notes are on the crystal's structure and ground state.", "Learned potentials relaxed some other structures of this formula and put them higher, and DFT didn't calculate them, so one may still be lower.", "By the formula's charges, there are holes on its Ag or its anions, which r²SCAN may spread too far. So the real crystal may have moments or a gap, as most other salts with such holes do in our calculations."]}, "run_times": {"this_property": ["Our DFT code, r²SCAN single point with Bader charges (12 atoms, 480 k-points): 25 s on 4 vCPUs (AMD EPYC)."]}}